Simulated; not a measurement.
{"material": "amorphous Ta₀.₆P₀.₄O₂.₅ on GaN", "family": "amorphous insulators on GaN and silicon carbide", "design": {"channel": "GaN", "host": "Ta", "guest": "P", "share": 0.4, "nitrogen": 0}, "what": "one periodic stack of amorphous Ta₀.₆P₀.₄O₂.₅ and GaN(0001), with two interfaces", "formula": "Ga120Ta18H18N120O84P12", "method": "Quenched from the melt with the learned potential PET-MAD, and partly relaxed in r²SCAN with the channel's inner planes held. The barriers use this stack's line-up, HSE06 edges for the channel, and dielectric-dependent PBE0 edges for the vibrating glass. The channel is two mirrored halves, whose backs are capped with hydrogen and face each other across a gap.", "check_against_measurements": {"summary": "Barriers for holes were compared with 18 photoemission values from three groups, mostly of simple oxides on GaN. A change of insulator within one group's values was 0.63 eV off, against 1.03 eV for predicting no change, but among the metal oxides alone it was hardly better than predicting no change. Barriers for electrons failed the same check (1.6 eV off, no better than no change), and oxynitrides, the interface's own dipole and the other properties are unchecked.", "properties": {"barrier for holes": {"bar": "missed, with an error in a change of 0.63 eV, where 0.5 was allowed and predicting no change gives 1.03", "least_change_taken_as_resolved": "0.65 eV"}}, "failed": {"barrier for electrons": "an error in a change of 1.63 eV, against a bar of 0.50 and 1.60 for predicting no change"}}, "known_limit": "Against 12 measured cases on GaN and SiC, ten of this method's conduction edges were within about 0.8 eV, as often high as low. MgO's was about 3 eV too low, and that of an oxide of Al and Ti 1.5 eV too high. So a change in the barrier for electrons between insulators was no better than predicting none.", "caveats": ["By our own rule, a cell is partly crystallised if its cations' strongest Bragg peak is over half a perfect crystal's. Glassy ones have 0.15 to 0.4 of it, and some lie between.", "The hybrid's gaps of these glasses can miss those of real films by about 2 eV either way. Silica's is 9.9 eV against a measured 8.9 (Afanas'ev and Stesmans, 2000), and MgO's barriers on GaN are 2.3 eV for holes and 0.1 for electrons, against a measured 1.2 and 2.8 (Supardan and colleagues, 2019)."], "against_photoemission": "This very pair wasn't compared. In the check's Ta₂O₅ on GaN, the insulator's conduction edge over the channel's valence edge is 0.78 eV above one group's measured value, and the barrier for holes is 0.44 eV above one group's measured value. This design may miss by another amount.", "quench_ps": 13.8, "partly_crystallised": false, "strongest_bragg_peak_of_the_cations": 0.198, "barriers_ev": {"electrons": 2.238, "holes": 0.908}, "r2scan_gap_at_one_k_point_ev": 1.771, "largest_force_left_ev_angstrom": 0.339, "structure_from_learned_potential": {"lattice_angstrom": [[9.567, 5.524, 0.0], [-9.567, 5.524, 0.0], [0.0, 0.0, 46.705]], "sites_fractional": [["Ga", 0.0004, 0.5066, 0.5983], ["Ga", 0.1648, 0.8317, 0.6], ["Ga", 0.0003, 0.9997, 0.6019], ["Ga", 0.1576, 0.3304, 0.5995], ["Ga", 0.3247, 0.6628, 0.6014], ["Ga", 0.3271, 0.1682, 0.6018], ["Ga", 0.4931, 0.4983, 0.6029], ["Ga", 0.6687, 0.8324, 0.6016], ["Ga", 0.497, 0.9997, 0.5947], ["Ga", 0.6665, 0.3401, 0.6013], ["Ga", 0.836, 0.6681, 0.5986], ["Ga", 0.8342, 0.1679, 0.6016], ["N", 0.1684, 0.6699, 0.5844], ["N", 0.3323, 0.0034, 0.5873], ["N", 0.1627, 0.1661, 0.5863], ["N", 0.328, 0.4981, 0.5878], ["N", 0.4986, 0.8314, 0.5889], ["N", 0.4958, 0.3333, 0.5883], ["N", 0.6616, 0.6627, 0.5876], ["N", 0.8325, 0.0007, 0.5876], ["N", 0.6654, 0.169, 0.5886], ["N", 0.8309, 0.5, 0.5856], ["N", 0.0033, 0.8374, 0.5858], ["N", 0.9939, 0.3357, 0.5862], ["Ga", 0.1671, 0.6672, 0.5441], ["Ga", 0.3313, 0.0005, 0.5447], ["Ga", 0.1657, 0.166, 0.5451], ["Ga", 0.3327, 0.4994, 0.5456], ["Ga", 0.4998, 0.8311, 0.5451], ["Ga", 0.499, 0.3336, 0.546], ["Ga", 0.6654, 0.6653, 0.5456], ["Ga", 0.8341, 0.0002, 0.5457], ["Ga", 0.6686, 0.169, 0.5451], ["Ga", 0.8333, 0.5002, 0.5445], ["Ga", 0.0009, 0.8345, 0.5448], ["Ga", 0.9995, 0.3339, 0.5448], ["N", 0.0, 0.5, 0.5314], ["N", 0.1667, 0.8333, 0.5314], ["N", 0.0, 0.0, 0.5314], ["N", 0.1667, 0.3333, 0.5314], ["N", 0.3333, 0.6667, 0.5314], ["N", 0.3333, 0.1667, 0.5314], ["N", 0.5, 0.5, 0.5314], ["N", 0.6667, 0.8333, 0.5314], ["N", 0.5, 0.0, 0.5314], ["N", 0.6667, 0.3333, 0.5314], ["N", 0.8333, 0.6667, 0.5314], ["N", 0.8333, 0.1667, 0.5314], ["Ga", 0.0, 0.5, 0.4895], ["Ga", 0.1667, 0.8333, 0.4895], ["Ga", 0.0, 0.0, 0.4895], ["Ga", 0.1667, 0.3333, 0.4895], ["Ga", 0.3333, 0.6667, 0.4895], ["Ga", 0.3333, 0.1667, 0.4895], ["Ga", 0.5, 0.5, 0.4895], ["Ga", 0.6667, 0.8333, 0.4895], ["Ga", 0.5, 0.0, 0.4895], ["Ga", 0.6667, 0.3333, 0.4895], ["Ga", 0.8333, 0.6667, 0.4895], ["Ga", 0.8333, 0.1667, 0.4895], ["N", 0.1667, 0.6667, 0.4758], ["N", 0.3333, 1.0, 0.4758], ["N", 0.1667, 0.1667, 0.4758], ["N", 0.3333, 0.5, 0.4758], ["N", 0.5, 0.8333, 0.4758], ["N", 0.5, 0.3333, 0.4758], ["N", 0.6667, 0.6667, 0.4758], ["N", 0.8333, 1.0, 0.4758], ["N", 0.6667, 0.1667, 0.4758], ["N", 0.8333, 0.5, 0.4758], ["N", 0.0, 0.8333, 0.4758], ["N", 1.0, 0.3333, 0.4758], ["Ga", 0.1667, 0.6667, 0.4339], ["Ga", 0.3333, 1.0, 0.4339], ["Ga", 0.1667, 0.1667, 0.4339], ["Ga", 0.3333, 0.5, 0.4339], ["Ga", 0.5, 0.8333, 0.4339], ["Ga", 0.5, 0.3333, 0.4339], ["Ga", 0.6667, 0.6667, 0.4339], ["Ga", 0.8333, 1.0, 0.4339], ["Ga", 0.6667, 0.1667, 0.4339], ["Ga", 0.8333, 0.5, 0.4339], ["Ga", 0.0, 0.8333, 0.4339], ["Ga", 1.0, 0.3333, 0.4339], ["N", 0.0, 0.5, 0.4202], ["N", 0.1667, 0.8333, 0.4202], ["N", 0.0, 0.0, 0.4202], ["N", 0.1667, 0.3333, 0.4202], ["N", 0.3333, 0.6667, 0.4202], ["N", 0.3333, 0.1667, 0.4202], ["N", 0.5, 0.5, 0.4202], ["N", 0.6667, 0.8333, 0.4202], ["N", 0.5, 0.0, 0.4202], ["N", 0.6667, 0.3333, 0.4202], ["N", 0.8333, 0.6667, 0.4202], ["N", 0.8333, 0.1667, 0.4202], ["Ga", 0.0, 0.5, 0.3783], ["Ga", 0.1667, 0.8333, 0.3783], ["Ga", 0.0, 0.0, 0.3783], ["Ga", 0.1667, 0.3333, 0.3783], ["Ga", 0.3333, 0.6667, 0.3783], ["Ga", 0.3333, 0.1667, 0.3783], ["Ga", 0.5, 0.5, 0.3783], ["Ga", 0.6667, 0.8333, 0.3783], ["Ga", 0.5, 0.0, 0.3783], ["Ga", 0.6667, 0.3333, 0.3783], ["Ga", 0.8333, 0.6667, 0.3783], ["Ga", 0.8333, 0.1667, 0.3783], ["N", 0.1667, 0.6667, 0.3646], ["N", 0.3333, 1.0, 0.3646], ["N", 0.1667, 0.1667, 0.3646], ["N", 0.3333, 0.5, 0.3646], ["N", 0.5, 0.8333, 0.3646], ["N", 0.5, 0.3333, 0.3646], ["N", 0.6667, 0.6667, 0.3646], ["N", 0.8333, 1.0, 0.3646], ["N", 0.6667, 0.1667, 0.3646], ["N", 0.8333, 0.5, 0.3646], ["N", 0.0, 0.8333, 0.3646], ["N", 1.0, 0.3333, 0.3646], ["H", 0.3333, 1.0, 0.3428], ["H", 0.1667, 0.1667, 0.3428], ["H", 0.3333, 0.5, 0.3428], ["H", 0.5, 0.8333, 0.3428], ["H", 0.6667, 0.6667, 0.3428], ["H", 0.6667, 0.1667, 0.3428], ["H", 0.8333, 0.5, 0.3428], ["H", 0.0, 0.8333, 0.3428], ["H", 1.0, 0.3333, 0.3428], ["Ga", 0.9992, 0.5069, 0.9957], ["Ga", 0.1661, 0.8337, 0.9999], ["Ga", 0.0037, 0.0005, 0.0054], ["Ga", 0.166, 0.3322, 0.0013], ["Ga", 0.3361, 0.6613, 0.9978], ["Ga", 0.3365, 0.1671, 0.0019], ["Ga", 0.5004, 0.496, 0.002], ["Ga", 0.6738, 0.8382, 0.0007], ["Ga", 0.5042, 0.0017, 0.9992], ["Ga", 0.6813, 0.3318, 0.0002], ["Ga", 0.8358, 0.6703, 0.0018], ["Ga", 0.8359, 0.1682, 0.0014], ["N", 0.1711, 0.6666, 0.0116], ["N", 0.335, 0.9981, 0.0128], ["N", 0.1723, 0.1699, 0.0153], ["N", 0.3357, 0.4986, 0.0145], ["N", 0.5007, 0.8317, 0.0116], ["N", 0.5103, 0.3329, 0.0134], ["N", 0.6657, 0.666, 0.0132], ["N", 0.8354, 0.0015, 0.0167], ["N", 0.6671, 0.1613, 0.0153], ["N", 0.8377, 0.5038, 0.0138], ["N", 0.0029, 0.8327, 0.016], ["N", 0.0013, 0.3413, 0.0123], ["Ga", 0.1669, 0.6657, 0.0542], ["Ga", 0.3335, 0.999, 0.0553], ["Ga", 0.1678, 0.1679, 0.0566], ["Ga", 0.3335, 0.5005, 0.0558], ["Ga", 0.4997, 0.833, 0.0546], ["Ga", 0.5023, 0.3334, 0.0556], ["Ga", 0.6669, 0.667, 0.0556], ["Ga", 0.8328, 0.0003, 0.057], ["Ga", 0.6665, 0.1656, 0.0562], ["Ga", 0.8347, 0.5001, 0.0554], ["Ga", 0.0007, 0.8327, 0.0568], ["Ga", 0.9998, 0.3353, 0.0548], ["N", 0.0, 0.5, 0.0693], ["N", 0.1667, 0.8333, 0.0693], ["N", 0.0, 0.0, 0.0693], ["N", 0.1667, 0.3333, 0.0693], ["N", 0.3333, 0.6667, 0.0693], ["N", 0.3333, 0.1667, 0.0693], ["N", 0.5, 0.5, 0.0693], ["N", 0.6667, 0.8333, 0.0693], ["N", 0.5, 0.0, 0.0693], ["N", 0.6667, 0.3333, 0.0693], ["N", 0.8333, 0.6667, 0.0693], ["N", 0.8333, 0.1667, 0.0693], ["Ga", 0.0, 0.5, 0.1112], ["Ga", 0.1667, 0.8333, 0.1112], ["Ga", 0.0, 0.0, 0.1112], ["Ga", 0.1667, 0.3333, 0.1112], ["Ga", 0.3333, 0.6667, 0.1112], ["Ga", 0.3333, 0.1667, 0.1112], ["Ga", 0.5, 0.5, 0.1112], ["Ga", 0.6667, 0.8333, 0.1112], ["Ga", 0.5, 0.0, 0.1112], ["Ga", 0.6667, 0.3333, 0.1112], ["Ga", 0.8333, 0.6667, 0.1112], ["Ga", 0.8333, 0.1667, 0.1112], ["N", 0.1667, 0.6667, 0.1249], ["N", 0.3333, 1.0, 0.1249], ["N", 0.1667, 0.1667, 0.1249], ["N", 0.3333, 0.5, 0.1249], ["N", 0.5, 0.8333, 0.1249], ["N", 0.5, 0.3333, 0.1249], ["N", 0.6667, 0.6667, 0.1249], ["N", 0.8333, 1.0, 0.1249], ["N", 0.6667, 0.1667, 0.1249], ["N", 0.8333, 0.5, 0.1249], ["N", 0.0, 0.8333, 0.1249], ["N", 1.0, 0.3333, 0.1249], ["Ga", 0.1667, 0.6667, 0.1668], ["Ga", 0.3333, 1.0, 0.1668], ["Ga", 0.1667, 0.1667, 0.1668], ["Ga", 0.3333, 0.5, 0.1668], ["Ga", 0.5, 0.8333, 0.1668], ["Ga", 0.5, 0.3333, 0.1668], ["Ga", 0.6667, 0.6667, 0.1668], ["Ga", 0.8333, 1.0, 0.1668], ["Ga", 0.6667, 0.1667, 0.1668], ["Ga", 0.8333, 0.5, 0.1668], ["Ga", 0.0, 0.8333, 0.1668], ["Ga", 1.0, 0.3333, 0.1668], ["N", 0.0, 0.5, 0.1805], ["N", 0.1667, 0.8333, 0.1805], ["N", 0.0, 0.0, 0.1805], ["N", 0.1667, 0.3333, 0.1805], ["N", 0.3333, 0.6667, 0.1805], ["N", 0.3333, 0.1667, 0.1805], ["N", 0.5, 0.5, 0.1805], ["N", 0.6667, 0.8333, 0.1805], ["N", 0.5, 0.0, 0.1805], ["N", 0.6667, 0.3333, 0.1805], ["N", 0.8333, 0.6667, 0.1805], ["N", 0.8333, 0.1667, 0.1805], ["Ga", 0.0, 0.5, 0.2224], ["Ga", 0.1667, 0.8333, 0.2224], ["Ga", 0.0, 0.0, 0.2224], ["Ga", 0.1667, 0.3333, 0.2224], ["Ga", 0.3333, 0.6667, 0.2224], ["Ga", 0.3333, 0.1667, 0.2224], ["Ga", 0.5, 0.5, 0.2224], ["Ga", 0.6667, 0.8333, 0.2224], ["Ga", 0.5, 0.0, 0.2224], ["Ga", 0.6667, 0.3333, 0.2224], ["Ga", 0.8333, 0.6667, 0.2224], ["Ga", 0.8333, 0.1667, 0.2224], ["N", 0.1667, 0.6667, 0.2361], ["N", 0.3333, 1.0, 0.2361], ["N", 0.1667, 0.1667, 0.2361], ["N", 0.3333, 0.5, 0.2361], ["N", 0.5, 0.8333, 0.2361], ["N", 0.5, 0.3333, 0.2361], ["N", 0.6667, 0.6667, 0.2361], ["N", 0.8333, 1.0, 0.2361], ["N", 0.6667, 0.1667, 0.2361], ["N", 0.8333, 0.5, 0.2361], ["N", 0.0, 0.8333, 0.2361], ["N", 1.0, 0.3333, 0.2361], ["H", 0.3333, 1.0, 0.258], ["H", 0.1667, 0.1667, 0.258], ["H", 0.3333, 0.5, 0.258], ["H", 0.5, 0.8333, 0.258], ["H", 0.6667, 0.6667, 0.258], ["H", 0.6667, 0.1667, 0.258], ["H", 0.8333, 0.5, 0.258], ["H", 0.0, 0.8333, 0.258], ["H", 1.0, 0.3333, 0.258], ["O", 0.7603, 0.1398, 0.9133], ["Ta", 0.8011, 0.0208, 0.887], ["Ta", 0.4503, 0.7055, 0.8021], ["O", 0.9663, 0.1991, 0.874], ["O", 0.8371, 0.671, 0.7842], ["O", 0.992, 0.1512, 0.6797], ["P", 0.0963, 0.3389, 0.8794], ["O", 0.3024, 0.023, 0.8104], ["O", 0.692, 0.8281, 0.6405], ["O", 0.6901, 0.4233, 0.7467], ["O", 0.1366, 0.2472, 0.8042], ["O", 0.0374, 0.6185, 0.7408], ["O", 0.1537, 0.3522, 0.9089], ["P", 0.4131, 0.4558, 0.673], ["O", 0.2906, 0.1941, 0.7744], ["O", 0.8915, 0.0061, 0.9222], ["O", 0.5428, 0.8878, 0.7804], ["O", 0.7076, 0.6436, 0.8849], ["P", 0.9934, 0.701, 0.9486], ["O", 0.0701, 0.461, 0.8756], ["O", 0.3165, 0.4992, 0.8145], ["Ta", 0.1553, 0.1281, 0.6678], ["O", 0.7133, 0.6317, 0.6796], ["P", 0.4426, 0.3134, 0.945], ["O", 0.857, 0.1283, 0.9638], ["O", 0.6808, 0.3824, 0.6392], ["O", 0.3181, 0.7592, 0.8209], ["O", 0.8712, 0.7032, 0.6362], ["O", 0.5598, 0.1823, 0.7714], ["Ta", 0.5694, 0.1218, 0.8631], ["O", 0.7554, 0.9472, 0.7518], ["O", 0.8817, 0.9107, 0.8732], ["Ta", 0.4533, 0.2127, 0.796], ["O", 0.132, 0.9424, 0.6811], ["O", 0.5263, 0.7117, 0.8428], ["O", 0.1069, 0.8467, 0.8628], ["O", 0.8696, 0.3276, 0.7315], ["O", 0.1911, 0.5059, 0.7173], ["O", 0.6137, 0.0439, 0.7355], ["P", 0.1753, 0.3814, 0.8216], ["O", 0.2016, 0.8174, 0.6379], ["O", 0.0899, 0.2675, 0.6359], ["P", 0.162, 0.6707, 0.65], ["O", 0.07, 0.9054, 0.7332], ["O", 0.3222, 0.9809, 0.7203], ["O", 0.8344, 0.1731, 0.6412], ["O", 0.465, 0.4542, 0.9614], ["O", 0.4316, 0.5777, 0.6915], ["O", 0.1275, 0.8279, 0.9609], ["Ta", 0.3082, 0.4658, 0.9369], ["O", 0.8723, 0.5118, 0.8152], ["O", 0.0047, 0.5696, 0.9564], ["Ta", 0.2426, 0.8687, 0.8326], ["Ta", 0.02, 0.5136, 0.7118], ["O", 0.0696, 0.7525, 0.809], ["O", 0.5853, 0.6668, 0.7883], ["O", 0.6779, 0.031, 0.859], ["O", 0.7676, 0.2908, 0.8584], ["O", 0.368, 0.3271, 0.9192], ["O", 0.464, 0.5046, 0.6419], ["O", 0.3343, 0.6318, 0.7693], ["O", 0.98, 0.7308, 0.9168], ["O", 0.4851, 0.4997, 0.7422], ["P", 0.6017, 0.9127, 0.7492], ["O", 0.5851, 0.3308, 0.9409], ["O", 0.8665, 0.5174, 0.6915], ["O", 0.9894, 0.3722, 0.6739], ["Ta", 0.9227, 0.4456, 0.8488], ["P", 0.9734, 0.2479, 0.6587], ["O", 0.4067, 0.5743, 0.9016], ["O", 0.8695, 0.9068, 0.6978], ["P", 0.1981, 0.9878, 0.7121], ["Ta", 0.6912, 0.4442, 0.6763], ["O", 0.9935, 0.9995, 0.9665], ["O", 0.0344, 0.0955, 0.7604], ["Ta", 0.9204, 0.7565, 0.8769], ["O", 0.5297, 0.2133, 0.8333], ["O", 0.5131, 0.7813, 0.731], ["P", 0.9106, 0.6672, 0.8105], ["O", 0.0513, 0.4053, 0.8218], ["O", 0.7264, 0.8667, 0.9623], ["O", 0.5331, 0.0371, 0.9596], ["O", 0.5491, 0.1684, 0.9001], ["O", 0.1456, 0.6664, 0.6819], ["O", 0.4971, 0.3906, 0.6855], ["O", 0.3448, 0.6222, 0.9589], ["Ta", 0.6809, 0.2505, 0.7346], ["O", 0.6333, 0.2686, 0.6979], ["O", 0.3481, 0.1833, 0.9625], ["Ta", 0.8211, 0.8031, 0.6608], ["Ta", 0.6524, 0.1849, 0.9369], ["O", 0.9953, 0.9818, 0.6416], ["Ta", 0.3628, 0.5712, 0.7333], ["Ta", 0.5654, 0.6856, 0.8802], ["O", 0.282, 0.6436, 0.6401], ["Ta", 0.8942, 0.902, 0.7363], ["O", 0.9089, 0.572, 0.8714], ["O", 0.6318, 0.8521, 0.8994], ["O", 0.8598, 0.7177, 0.8359], ["O", 0.2194, 0.1406, 0.7086], ["O", 0.1775, 0.3409, 0.9625], ["O", 0.8582, 0.6824, 0.9627], ["P", 0.1692, 0.2232, 0.7696], ["O", 0.1979, 0.3469, 0.8544], ["O", 0.2624, 0.3378, 0.6745], ["O", 0.7644, 0.3063, 0.9668], ["O", 0.0236, 0.5598, 0.6358], ["P", 0.8655, 0.9994, 0.954], ["O", 0.2156, 0.3586, 0.7549], ["O", 0.5475, 0.4088, 0.7944], ["Ta", 0.6448, 0.5518, 0.7643], ["O", 0.3927, 0.9611, 0.8602], ["O", 0.2896, 0.1554, 0.64], ["O", 0.7674, 0.7168, 0.7394]]}, "structure_after_r2scan": {"lattice_angstrom": [[9.567, 5.524, 0.0], [-9.567, 5.524, 0.0], [0.0, 0.0, 46.705]], "sites_fractional": [["Ga", 0.0015, 0.5065, 0.5981], ["Ga", 0.1649, 0.8308, 0.6006], ["Ga", 0.0014, 0.0017, 0.6001], ["Ga", 0.1589, 0.3324, 0.5997], ["Ga", 0.3272, 0.6637, 0.6012], ["Ga", 0.3282, 0.1682, 0.6016], ["Ga", 0.4948, 0.4985, 0.6026], ["Ga", 0.6736, 0.8338, 0.6032], ["Ga", 0.4988, 0.0002, 0.5954], ["Ga", 0.6692, 0.3422, 0.6019], ["Ga", 0.8382, 0.6699, 0.5997], ["Ga", 0.8355, 0.1683, 0.6011], ["N", 0.17, 0.6706, 0.5844], ["N", 0.3327, 0.0023, 0.5876], ["N", 0.1654, 0.1696, 0.5861], ["N", 0.3298, 0.4989, 0.5876], ["N", 0.5021, 0.8324, 0.5894], ["N", 0.4977, 0.3335, 0.5883], ["N", 0.6638, 0.6637, 0.5881], ["N", 0.8325, 0.0014, 0.587], ["N", 0.6665, 0.1703, 0.5887], ["N", 0.8329, 0.5021, 0.5858], ["N", 0.0051, 0.8381, 0.5856], ["N", 0.9955, 0.336, 0.5859], ["Ga", 0.1672, 0.6674, 0.5442], ["Ga", 0.3313, 0.0001, 0.545], ["Ga", 0.1662, 0.1668, 0.5451], ["Ga", 0.3328, 0.4995, 0.5457], ["Ga", 0.5005, 0.8313, 0.5456], ["Ga", 0.4995, 0.3337, 0.5461], ["Ga", 0.6661, 0.6658, 0.546], ["Ga", 0.8334, 0.9999, 0.5455], ["Ga", 0.6685, 0.1691, 0.5453], ["Ga", 0.8334, 0.5007, 0.5448], ["Ga", 0.001, 0.8341, 0.5448], ["Ga", 0.9998, 0.3339, 0.5448], ["N", 0.0, 0.5, 0.5314], ["N", 0.1667, 0.8333, 0.5314], ["N", 0.0, 0.0, 0.5314], ["N", 0.1667, 0.3333, 0.5314], ["N", 0.3333, 0.6667, 0.5314], ["N", 0.3333, 0.1667, 0.5314], ["N", 0.5, 0.5, 0.5314], ["N", 0.6667, 0.8333, 0.5314], ["N", 0.5, 0.0, 0.5314], ["N", 0.6667, 0.3333, 0.5314], ["N", 0.8333, 0.6667, 0.5314], ["N", 0.8333, 0.1667, 0.5314], ["Ga", 0.0, 0.5, 0.4895], ["Ga", 0.1667, 0.8333, 0.4895], ["Ga", 0.0, 0.0, 0.4895], ["Ga", 0.1667, 0.3333, 0.4895], ["Ga", 0.3333, 0.6667, 0.4895], ["Ga", 0.3333, 0.1667, 0.4895], ["Ga", 0.5, 0.5, 0.4895], ["Ga", 0.6667, 0.8333, 0.4895], ["Ga", 0.5, 0.0, 0.4895], ["Ga", 0.6667, 0.3333, 0.4895], ["Ga", 0.8333, 0.6667, 0.4895], ["Ga", 0.8333, 0.1667, 0.4895], ["N", 0.1667, 0.6667, 0.4758], ["N", 0.3333, 1.0, 0.4758], ["N", 0.1667, 0.1667, 0.4758], ["N", 0.3333, 0.5, 0.4758], ["N", 0.5, 0.8333, 0.4758], ["N", 0.5, 0.3333, 0.4758], ["N", 0.6667, 0.6667, 0.4758], ["N", 0.8333, 1.0, 0.4758], ["N", 0.6667, 0.1667, 0.4758], ["N", 0.8333, 0.5, 0.4758], ["N", 0.0, 0.8333, 0.4758], ["N", 1.0, 0.3333, 0.4758], ["Ga", 0.1667, 0.6667, 0.4339], ["Ga", 0.3333, 1.0, 0.4339], ["Ga", 0.1667, 0.1667, 0.4339], ["Ga", 0.3333, 0.5, 0.4339], ["Ga", 0.5, 0.8333, 0.4339], ["Ga", 0.5, 0.3333, 0.4339], ["Ga", 0.6667, 0.6667, 0.4339], ["Ga", 0.8333, 1.0, 0.4339], ["Ga", 0.6667, 0.1667, 0.4339], ["Ga", 0.8333, 0.5, 0.4339], ["Ga", 0.0, 0.8333, 0.4339], ["Ga", 1.0, 0.3333, 0.4339], ["N", 0.0, 0.5, 0.4202], ["N", 0.1667, 0.8333, 0.4202], ["N", 0.0, 0.0, 0.4202], ["N", 0.1667, 0.3333, 0.4202], ["N", 0.3333, 0.6667, 0.4202], ["N", 0.3333, 0.1667, 0.4202], ["N", 0.5, 0.5, 0.4202], ["N", 0.6667, 0.8333, 0.4202], ["N", 0.5, 0.0, 0.4202], ["N", 0.6667, 0.3333, 0.4202], ["N", 0.8333, 0.6667, 0.4202], ["N", 0.8333, 0.1667, 0.4202], ["Ga", 0.0, 0.5, 0.3783], ["Ga", 0.1667, 0.8333, 0.3783], ["Ga", 0.0, 0.0, 0.3783], ["Ga", 0.1667, 0.3333, 0.3783], ["Ga", 0.3333, 0.6667, 0.3783], ["Ga", 0.3333, 0.1667, 0.3783], ["Ga", 0.5, 0.5, 0.3783], ["Ga", 0.6667, 0.8333, 0.3783], ["Ga", 0.5, 0.0, 0.3783], ["Ga", 0.6667, 0.3333, 0.3783], ["Ga", 0.8333, 0.6667, 0.3783], ["Ga", 0.8333, 0.1667, 0.3783], ["N", 0.1667, 0.6667, 0.3646], ["N", 0.3333, 1.0, 0.3646], ["N", 0.1667, 0.1667, 0.3646], ["N", 0.3333, 0.5, 0.3646], ["N", 0.5, 0.8333, 0.3646], ["N", 0.5, 0.3333, 0.3646], ["N", 0.6667, 0.6667, 0.3646], ["N", 0.8333, 1.0, 0.3646], ["N", 0.6667, 0.1667, 0.3646], ["N", 0.8333, 0.5, 0.3646], ["N", 0.0, 0.8333, 0.3646], ["N", 1.0, 0.3333, 0.3646], ["H", 0.3333, 1.0, 0.3428], ["H", 0.1667, 0.1667, 0.3428], ["H", 0.3333, 0.5, 0.3428], ["H", 0.5, 0.8333, 0.3428], ["H", 0.6667, 0.6667, 0.3428], ["H", 0.6667, 0.1667, 0.3428], ["H", 0.8333, 0.5, 0.3428], ["H", 0.0, 0.8333, 0.3428], ["H", 1.0, 0.3333, 0.3428], ["Ga", 0.9962, 0.5045, 0.9952], ["Ga", 0.1634, 0.8319, 0.9993], ["Ga", 0.0013, 0.9994, 0.0043], ["Ga", 0.1644, 0.3309, 0.001], ["Ga", 0.3332, 0.6596, 0.9976], ["Ga", 0.3353, 0.1662, 0.0016], ["Ga", 0.4986, 0.4953, 0.0019], ["Ga", 0.6714, 0.8364, 0.0007], ["Ga", 0.5027, 0.0007, 0.999], ["Ga", 0.6795, 0.3306, 1.0], ["Ga", 0.8338, 0.6685, 0.0017], ["Ga", 0.8332, 0.1673, 0.0003], ["N", 0.1684, 0.6652, 0.0114], ["N", 0.333, 0.9967, 0.0125], ["N", 0.1703, 0.1678, 0.0149], ["N", 0.334, 0.4974, 0.0145], ["N", 0.4986, 0.8303, 0.0116], ["N", 0.5089, 0.3321, 0.0133], ["N", 0.6643, 0.6649, 0.0133], ["N", 0.834, 0.0011, 0.0163], ["N", 0.6654, 0.1601, 0.0152], ["N", 0.8361, 0.5022, 0.0138], ["N", 0.0012, 0.8324, 0.0156], ["N", 0.999, 0.3391, 0.012], ["Ga", 0.1664, 0.6655, 0.0541], ["Ga", 0.3332, 0.9987, 0.0551], ["Ga", 0.1673, 0.1675, 0.0563], ["Ga", 0.3332, 0.5003, 0.0558], ["Ga", 0.4993, 0.8328, 0.0545], ["Ga", 0.5022, 0.3333, 0.0555], ["Ga", 0.6667, 0.6668, 0.0556], ["Ga", 0.8329, 0.0005, 0.0567], ["Ga", 0.6664, 0.1655, 0.056], ["Ga", 0.8345, 0.5, 0.0553], ["Ga", 0.0005, 0.833, 0.0565], ["Ga", 0.9993, 0.335, 0.0546], ["N", 0.0, 0.5, 0.0693], ["N", 0.1667, 0.8333, 0.0693], ["N", 0.0, 0.0, 0.0693], ["N", 0.1667, 0.3333, 0.0693], ["N", 0.3333, 0.6667, 0.0693], ["N", 0.3333, 0.1667, 0.0693], ["N", 0.5, 0.5, 0.0693], ["N", 0.6667, 0.8333, 0.0693], ["N", 0.5, 0.0, 0.0693], ["N", 0.6667, 0.3333, 0.0693], ["N", 0.8333, 0.6667, 0.0693], ["N", 0.8333, 0.1667, 0.0693], ["Ga", 0.0, 0.5, 0.1112], ["Ga", 0.1667, 0.8333, 0.1112], ["Ga", 0.0, 0.0, 0.1112], ["Ga", 0.1667, 0.3333, 0.1112], ["Ga", 0.3333, 0.6667, 0.1112], ["Ga", 0.3333, 0.1667, 0.1112], ["Ga", 0.5, 0.5, 0.1112], ["Ga", 0.6667, 0.8333, 0.1112], ["Ga", 0.5, 0.0, 0.1112], ["Ga", 0.6667, 0.3333, 0.1112], ["Ga", 0.8333, 0.6667, 0.1112], ["Ga", 0.8333, 0.1667, 0.1112], ["N", 0.1667, 0.6667, 0.1249], ["N", 0.3333, 1.0, 0.1249], ["N", 0.1667, 0.1667, 0.1249], ["N", 0.3333, 0.5, 0.1249], ["N", 0.5, 0.8333, 0.1249], ["N", 0.5, 0.3333, 0.1249], ["N", 0.6667, 0.6667, 0.1249], ["N", 0.8333, 1.0, 0.1249], ["N", 0.6667, 0.1667, 0.1249], ["N", 0.8333, 0.5, 0.1249], ["N", 0.0, 0.8333, 0.1249], ["N", 1.0, 0.3333, 0.1249], ["Ga", 0.1667, 0.6667, 0.1668], ["Ga", 0.3333, 1.0, 0.1668], ["Ga", 0.1667, 0.1667, 0.1668], ["Ga", 0.3333, 0.5, 0.1668], ["Ga", 0.5, 0.8333, 0.1668], ["Ga", 0.5, 0.3333, 0.1668], ["Ga", 0.6667, 0.6667, 0.1668], ["Ga", 0.8333, 1.0, 0.1668], ["Ga", 0.6667, 0.1667, 0.1668], ["Ga", 0.8333, 0.5, 0.1668], ["Ga", 0.0, 0.8333, 0.1668], ["Ga", 1.0, 0.3333, 0.1668], ["N", 0.0, 0.5, 0.1805], ["N", 0.1667, 0.8333, 0.1805], ["N", 0.0, 0.0, 0.1805], ["N", 0.1667, 0.3333, 0.1805], ["N", 0.3333, 0.6667, 0.1805], ["N", 0.3333, 0.1667, 0.1805], ["N", 0.5, 0.5, 0.1805], ["N", 0.6667, 0.8333, 0.1805], ["N", 0.5, 0.0, 0.1805], ["N", 0.6667, 0.3333, 0.1805], ["N", 0.8333, 0.6667, 0.1805], ["N", 0.8333, 0.1667, 0.1805], ["Ga", 0.0, 0.5, 0.2224], ["Ga", 0.1667, 0.8333, 0.2224], ["Ga", 0.0, 0.0, 0.2224], ["Ga", 0.1667, 0.3333, 0.2224], ["Ga", 0.3333, 0.6667, 0.2224], ["Ga", 0.3333, 0.1667, 0.2224], ["Ga", 0.5, 0.5, 0.2224], ["Ga", 0.6667, 0.8333, 0.2224], ["Ga", 0.5, 0.0, 0.2224], ["Ga", 0.6667, 0.3333, 0.2224], ["Ga", 0.8333, 0.6667, 0.2224], ["Ga", 0.8333, 0.1667, 0.2224], ["N", 0.1667, 0.6667, 0.2361], ["N", 0.3333, 1.0, 0.2361], ["N", 0.1667, 0.1667, 0.2361], ["N", 0.3333, 0.5, 0.2361], ["N", 0.5, 0.8333, 0.2361], ["N", 0.5, 0.3333, 0.2361], ["N", 0.6667, 0.6667, 0.2361], ["N", 0.8333, 1.0, 0.2361], ["N", 0.6667, 0.1667, 0.2361], ["N", 0.8333, 0.5, 0.2361], ["N", 0.0, 0.8333, 0.2361], ["N", 1.0, 0.3333, 0.2361], ["H", 0.3333, 1.0, 0.258], ["H", 0.1667, 0.1667, 0.258], ["H", 0.3333, 0.5, 0.258], ["H", 0.5, 0.8333, 0.258], ["H", 0.6667, 0.6667, 0.258], ["H", 0.6667, 0.1667, 0.258], ["H", 0.8333, 0.5, 0.258], ["H", 0.0, 0.8333, 0.258], ["H", 1.0, 0.3333, 0.258], ["O", 0.7498, 0.1351, 0.9117], ["Ta", 0.7874, 0.0114, 0.8852], ["Ta", 0.4273, 0.6944, 0.8019], ["O", 0.9593, 0.1889, 0.8734], ["O", 0.822, 0.6656, 0.7836], ["O", 0.9941, 0.1502, 0.6791], ["P", 0.0834, 0.3313, 0.8801], ["O", 0.2996, 0.0119, 0.81], ["O", 0.7133, 0.8348, 0.6413], ["O", 0.6733, 0.4249, 0.7468], ["O", 0.1166, 0.2237, 0.8093], ["O", 0.0507, 0.6247, 0.7415], ["O", 0.1429, 0.3423, 0.9093], ["P", 0.4169, 0.4548, 0.673], ["O", 0.2743, 0.186, 0.7774], ["O", 0.8759, 0.995, 0.9211], ["O", 0.5198, 0.8821, 0.781], ["O", 0.6936, 0.6352, 0.8848], ["P", 0.9871, 0.6972, 0.9482], ["O", 0.0478, 0.4473, 0.8769], ["O", 0.2977, 0.4838, 0.8119], ["Ta", 0.1545, 0.1273, 0.6668], ["O", 0.727, 0.6403, 0.6799], ["P", 0.443, 0.316, 0.9451], ["O", 0.8429, 0.1193, 0.9627], ["O", 0.6878, 0.3904, 0.6396], ["O", 0.2944, 0.7408, 0.8219], ["O", 0.8846, 0.7114, 0.6366], ["O", 0.5538, 0.1879, 0.7733], ["Ta", 0.5551, 0.1152, 0.8643], ["O", 0.7399, 0.946, 0.7548], ["O", 0.8645, 0.9008, 0.8715], ["Ta", 0.4415, 0.2103, 0.7979], ["O", 0.0682, 0.9089, 0.6785], ["O", 0.5048, 0.6979, 0.8427], ["O", 0.0913, 0.8399, 0.8623], ["O", 0.8667, 0.335, 0.7346], ["O", 0.1913, 0.4946, 0.7181], ["O", 0.6054, 0.0516, 0.7375], ["P", 0.1605, 0.3693, 0.8224], ["O", 0.1949, 0.8095, 0.6386], ["O", 0.1008, 0.2865, 0.6374], ["P", 0.1623, 0.6634, 0.6502], ["O", 0.043, 0.8851, 0.7315], ["O", 0.2661, 0.9052, 0.7103], ["O", 0.8408, 0.1762, 0.6405], ["O", 0.462, 0.455, 0.9615], ["O", 0.4346, 0.5821, 0.6893], ["O", 0.1213, 0.8244, 0.9604], ["Ta", 0.3006, 0.4607, 0.9367], ["O", 0.8682, 0.5108, 0.8142], ["O", 0.0002, 0.5667, 0.9559], ["Ta", 0.2287, 0.8603, 0.833], ["Ta", 0.0224, 0.5096, 0.714], ["O", 0.0569, 0.7569, 0.8077], ["O", 0.572, 0.6665, 0.7892], ["O", 0.6642, 0.0241, 0.8579], ["O", 0.7525, 0.2819, 0.8563], ["O", 0.369, 0.3287, 0.9191], ["O", 0.4589, 0.4943, 0.6413], ["O", 0.3249, 0.6261, 0.7675], ["O", 0.9706, 0.7246, 0.9165], ["O", 0.4595, 0.4962, 0.7433], ["P", 0.5905, 0.9194, 0.751], ["O", 0.5865, 0.334, 0.9418], ["O", 0.8744, 0.5224, 0.6931], ["O", 0.98, 0.3646, 0.6762], ["Ta", 0.9094, 0.4371, 0.8479], ["P", 0.9756, 0.2507, 0.659], ["O", 0.3917, 0.5686, 0.9015], ["O", 0.848, 0.9093, 0.7013], ["P", 0.157, 0.9417, 0.7079], ["Ta", 0.7014, 0.4517, 0.677], ["O", 0.9847, 0.9963, 0.9655], ["O", 0.0101, 0.0479, 0.7682], ["Ta", 0.9042, 0.7458, 0.8763], ["O", 0.5087, 0.2087, 0.836], ["O", 0.5068, 0.7977, 0.7298], ["P", 0.8995, 0.6641, 0.8097], ["O", 0.0375, 0.3948, 0.822], ["O", 0.7177, 0.8582, 0.9621], ["O", 0.5293, 0.0352, 0.9594], ["O", 0.5357, 0.1636, 0.9014], ["O", 0.1478, 0.6529, 0.682], ["O", 0.5077, 0.4002, 0.6863], ["O", 0.3347, 0.616, 0.959], ["Ta", 0.6779, 0.2591, 0.7363], ["O", 0.6387, 0.2732, 0.6986], ["O", 0.3478, 0.1848, 0.9623], ["Ta", 0.8447, 0.8152, 0.6628], ["Ta", 0.6495, 0.1828, 0.9368], ["O", 0.0006, 0.9982, 0.6389], ["Ta", 0.3711, 0.5937, 0.7303], ["Ta", 0.55, 0.6758, 0.8796], ["O", 0.2864, 0.6441, 0.6398], ["Ta", 0.8718, 0.8899, 0.7391], ["O", 0.8955, 0.564, 0.8706], ["O", 0.6178, 0.8441, 0.8983], ["O", 0.8445, 0.7081, 0.8356], ["O", 0.2171, 0.1059, 0.7048], ["O", 0.1717, 0.3323, 0.9623], ["O", 0.8527, 0.6782, 0.9627], ["P", 0.1368, 0.1915, 0.7744], ["O", 0.1923, 0.3527, 0.8556], ["O", 0.2688, 0.3321, 0.6765], ["O", 0.7629, 0.3039, 0.9669], ["O", 0.0258, 0.5488, 0.636], ["P", 0.8544, 0.9914, 0.953], ["O", 0.1505, 0.309, 0.7576], ["O", 0.5342, 0.4072, 0.7961], ["Ta", 0.6232, 0.5483, 0.7659], ["O", 0.3801, 0.9528, 0.8605], ["O", 0.29, 0.151, 0.6398], ["O", 0.7354, 0.7061, 0.7395]]}, "definitions": "The barrier for holes is the channel's valence edge less the insulator's, and that for electrons is the insulator's conduction edge less the channel's. By our own rule, the glass's valence edge passes over one filled level for every 20 anions, which in oxides usually puts it 0.2 to 0.7 eV under the highest, and with nitrogen can put it further. Its conduction edge passes over up to as many empty levels that are spread over fewer than ten atoms.", "run_times": ["r²SCAN and HSE06 on the channel's crystal (4 atoms): 11 s on 16 vCPUs (Intel Xeon).", "melt, quench and vibrations of the glass with PET-MAD, 6 runs (105 atoms): 2,458 to 2,575 s each on 4 vCPUs (AMD EPYC).", "r²SCAN relaxation of the glass in the DFT code, 6 runs (105 atoms): 384 to 1,016 s each on 16 vCPUs (AMD EPYC, Intel Xeon).", "levels of the glass in the DFT code, once with HSE06 and twice with dielectric-dependent PBE0, 6 runs (105 atoms): 274 to 601 s each on 16 vCPUs (AMD EPYC, Intel Xeon).", "melt and quench of the insulator on the channel with PET-MAD, 10 runs (282 atoms): 1,013 to 1,696 s each on 16 vCPUs (AMD EPYC, Intel Xeon).", "r²SCAN relaxation of the stack in the DFT code, 10 runs (372 atoms): 425 to 1,345 s each on 16 vCPUs (AMD EPYC, Intel Xeon)."]}